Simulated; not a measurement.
{"material": "amorphous B₀.₉Ti₀.₁O₁.₅₅ on GaN", "family": "amorphous insulators on GaN and silicon carbide", "design": {"channel": "GaN", "host": "B", "guest": "Ti", "share": 0.1, "nitrogen": 0}, "what": "one periodic stack of amorphous B₀.₉Ti₀.₁O₁.₅₅ and GaN(0001), with two interfaces", "formula": "Ga120Ti5B46H18N120O88", "method": "Quenched from the melt with the learned potential PET-MAD, and partly relaxed in r²SCAN with the channel's inner planes held. The barriers use this stack's line-up, HSE06 edges for the channel, and dielectric-dependent PBE0 edges for the vibrating glass. The channel is two mirrored halves, whose backs are capped with hydrogen and face each other across a gap.", "check_against_measurements": {"summary": "Barriers for holes were compared with 18 photoemission values from three groups, mostly of simple oxides on GaN. A change of insulator within one group's values was 0.63 eV off, against 1.03 eV for predicting no change, but among the metal oxides alone it was hardly better than predicting no change. Barriers for electrons failed the same check (1.6 eV off, no better than no change), and oxynitrides, the interface's own dipole and the other properties are unchecked.", "properties": {"barrier for holes": {"bar": "missed, with an error in a change of 0.63 eV, where 0.5 was allowed and predicting no change gives 1.03", "least_change_taken_as_resolved": "0.65 eV"}}, "failed": {"barrier for electrons": "an error in a change of 1.63 eV, against a bar of 0.50 and 1.60 for predicting no change"}}, "caveats": ["The hybrid's gaps of these glasses can miss those of real films by about 2 eV either way. Silica's is 9.9 eV against a measured 8.9 (Afanas'ev and Stesmans, 2000), and MgO's barriers on GaN are 2.3 eV for holes and 0.1 for electrons, against a measured 1.2 and 2.8 (Supardan and colleagues, 2019)."], "caution": "Some of these results are doubtful; see the notes after them.", "quench_ps": 13.8, "barriers_ev": {"electrons": 2.809, "holes": 2.71}, "r2scan_gap_at_one_k_point_ev": 2.241, "largest_force_left_ev_angstrom": 0.169, "structure_from_learned_potential": {"lattice_angstrom": [[9.567, 5.524, 0.0], [-9.567, 5.524, 0.0], [0.0, 0.0, 46.674]], "sites_fractional": [["Ga", 0.0014, 0.4997, 0.5984], ["Ga", 0.1657, 0.8379, 0.5996], ["Ga", 0.9941, 0.9912, 0.6033], ["Ga", 0.1642, 0.3286, 0.6021], ["Ga", 0.3294, 0.6675, 0.6015], ["Ga", 0.3412, 0.1701, 0.6008], ["Ga", 0.4998, 0.5124, 0.6025], ["Ga", 0.6658, 0.8339, 0.6004], ["Ga", 0.4963, 0.0024, 0.6019], ["Ga", 0.6599, 0.3479, 0.6019], ["Ga", 0.8252, 0.6553, 0.5996], ["Ga", 0.8347, 0.1756, 0.6008], ["N", 0.1666, 0.6687, 0.5871], ["N", 0.3344, 0.0037, 0.5856], ["N", 0.1649, 0.1598, 0.5894], ["N", 0.327, 0.5006, 0.5883], ["N", 0.4972, 0.8329, 0.5876], ["N", 0.498, 0.3471, 0.5864], ["N", 0.668, 0.6696, 0.5864], ["N", 0.8327, 0.0058, 0.589], ["N", 0.664, 0.1746, 0.5901], ["N", 0.8352, 0.4969, 0.585], ["N", 0.9939, 0.8261, 0.5873], ["N", 0.0017, 0.332, 0.5865], ["Ga", 0.1672, 0.6672, 0.5453], ["Ga", 0.3339, 0.0008, 0.545], ["Ga", 0.1665, 0.1652, 0.5466], ["Ga", 0.3327, 0.5001, 0.5461], ["Ga", 0.4992, 0.833, 0.5458], ["Ga", 0.5, 0.3356, 0.5454], ["Ga", 0.6665, 0.6663, 0.5452], ["Ga", 0.8336, 0.0008, 0.5462], ["Ga", 0.6658, 0.168, 0.5465], ["Ga", 0.8333, 0.4995, 0.5444], ["Ga", 0.9992, 0.8322, 0.5455], ["Ga", 0.0005, 0.3329, 0.5451], ["N", 0.0, 0.5, 0.5318], ["N", 0.1667, 0.8333, 0.5318], ["N", 0.0, 0.0, 0.5318], ["N", 0.1667, 0.3333, 0.5318], ["N", 0.3333, 0.6667, 0.5318], ["N", 0.3333, 0.1667, 0.5318], ["N", 0.5, 0.5, 0.5318], ["N", 0.6667, 0.8333, 0.5318], ["N", 0.5, 0.0, 0.5318], ["N", 0.6667, 0.3333, 0.5318], ["N", 0.8333, 0.6667, 0.5318], ["N", 0.8333, 0.1667, 0.5318], ["Ga", 0.0, 0.5, 0.4898], ["Ga", 0.1667, 0.8333, 0.4898], ["Ga", 0.0, 0.0, 0.4898], ["Ga", 0.1667, 0.3333, 0.4898], ["Ga", 0.3333, 0.6667, 0.4898], ["Ga", 0.3333, 0.1667, 0.4898], ["Ga", 0.5, 0.5, 0.4898], ["Ga", 0.6667, 0.8333, 0.4898], ["Ga", 0.5, 0.0, 0.4898], ["Ga", 0.6667, 0.3333, 0.4898], ["Ga", 0.8333, 0.6667, 0.4898], ["Ga", 0.8333, 0.1667, 0.4898], ["N", 0.1667, 0.6667, 0.4761], ["N", 0.3333, 1.0, 0.4761], ["N", 0.1667, 0.1667, 0.4761], ["N", 0.3333, 0.5, 0.4761], ["N", 0.5, 0.8333, 0.4761], ["N", 0.5, 0.3333, 0.4761], ["N", 0.6667, 0.6667, 0.4761], ["N", 0.8333, 1.0, 0.4761], ["N", 0.6667, 0.1667, 0.4761], ["N", 0.8333, 0.5, 0.4761], ["N", 0.0, 0.8333, 0.4761], ["N", 1.0, 0.3333, 0.4761], ["Ga", 0.1667, 0.6667, 0.4342], ["Ga", 0.3333, 1.0, 0.4342], ["Ga", 0.1667, 0.1667, 0.4342], ["Ga", 0.3333, 0.5, 0.4342], ["Ga", 0.5, 0.8333, 0.4342], ["Ga", 0.5, 0.3333, 0.4342], ["Ga", 0.6667, 0.6667, 0.4342], ["Ga", 0.8333, 1.0, 0.4342], ["Ga", 0.6667, 0.1667, 0.4342], ["Ga", 0.8333, 0.5, 0.4342], ["Ga", 0.0, 0.8333, 0.4342], ["Ga", 1.0, 0.3333, 0.4342], ["N", 0.0, 0.5, 0.4205], ["N", 0.1667, 0.8333, 0.4205], ["N", 0.0, 0.0, 0.4205], ["N", 0.1667, 0.3333, 0.4205], ["N", 0.3333, 0.6667, 0.4205], ["N", 0.3333, 0.1667, 0.4205], ["N", 0.5, 0.5, 0.4205], ["N", 0.6667, 0.8333, 0.4205], ["N", 0.5, 0.0, 0.4205], ["N", 0.6667, 0.3333, 0.4205], ["N", 0.8333, 0.6667, 0.4205], ["N", 0.8333, 0.1667, 0.4205], ["Ga", 0.0, 0.5, 0.3786], ["Ga", 0.1667, 0.8333, 0.3786], ["Ga", 0.0, 0.0, 0.3786], ["Ga", 0.1667, 0.3333, 0.3786], ["Ga", 0.3333, 0.6667, 0.3786], ["Ga", 0.3333, 0.1667, 0.3786], ["Ga", 0.5, 0.5, 0.3786], ["Ga", 0.6667, 0.8333, 0.3786], ["Ga", 0.5, 0.0, 0.3786], ["Ga", 0.6667, 0.3333, 0.3786], ["Ga", 0.8333, 0.6667, 0.3786], ["Ga", 0.8333, 0.1667, 0.3786], ["N", 0.1667, 0.6667, 0.3648], ["N", 0.3333, 1.0, 0.3648], ["N", 0.1667, 0.1667, 0.3648], ["N", 0.3333, 0.5, 0.3648], ["N", 0.5, 0.8333, 0.3648], ["N", 0.5, 0.3333, 0.3648], ["N", 0.6667, 0.6667, 0.3648], ["N", 0.8333, 1.0, 0.3648], ["N", 0.6667, 0.1667, 0.3648], ["N", 0.8333, 0.5, 0.3648], ["N", 0.0, 0.8333, 0.3648], ["N", 1.0, 0.3333, 0.3648], ["H", 0.3333, 1.0, 0.343], ["H", 0.1667, 0.1667, 0.343], ["H", 0.3333, 0.5, 0.343], ["H", 0.5, 0.8333, 0.343], ["H", 0.6667, 0.6667, 0.343], ["H", 0.6667, 0.1667, 0.343], ["H", 0.8333, 0.5, 0.343], ["H", 0.0, 0.8333, 0.343], ["H", 1.0, 0.3333, 0.343], ["Ga", 0.0011, 0.4951, 0.9997], ["Ga", 0.1626, 0.8282, 0.001], ["Ga", 0.0076, 0.9996, 0.9991], ["Ga", 0.1602, 0.3315, 0.0003], ["Ga", 0.3321, 0.6633, 0.0018], ["Ga", 0.3308, 0.1638, 0.0015], ["Ga", 0.4999, 0.4911, 0.0009], ["Ga", 0.6583, 0.8228, 0.997], ["Ga", 0.4999, 0.0011, 0.0017], ["Ga", 0.6705, 0.3318, 0.0024], ["Ga", 0.831, 0.6664, 0.9995], ["Ga", 0.8241, 0.1606, 0.9984], ["N", 0.1661, 0.6619, 0.015], ["N", 0.3303, 0.9968, 0.0142], ["N", 0.1672, 0.1701, 0.0145], ["N", 0.335, 0.4978, 0.0131], ["N", 0.5007, 0.8335, 0.0133], ["N", 0.5002, 0.3273, 0.0149], ["N", 0.6623, 0.6626, 0.0138], ["N", 0.8308, 0.992, 0.0099], ["N", 0.6624, 0.1626, 0.0157], ["N", 0.8367, 0.5026, 0.0132], ["N", 0.9978, 0.8292, 0.0138], ["N", 0.9903, 0.3237, 0.0143], ["Ga", 0.1663, 0.6658, 0.0561], ["Ga", 0.333, 0.9997, 0.0559], ["Ga", 0.1665, 0.1674, 0.0558], ["Ga", 0.3336, 0.4994, 0.0555], ["Ga", 0.501, 0.8336, 0.0555], ["Ga", 0.5, 0.3324, 0.0563], ["Ga", 0.6664, 0.6667, 0.0554], ["Ga", 0.8331, 0.9989, 0.0539], ["Ga", 0.6665, 0.1661, 0.0566], ["Ga", 0.8348, 0.5013, 0.0554], ["Ga", 0.9997, 0.8328, 0.0555], ["Ga", 0.9983, 0.3318, 0.0555], ["N", 0.0, 0.5, 0.0694], ["N", 0.1667, 0.8333, 0.0694], ["N", 0.0, 0.0, 0.0694], ["N", 0.1667, 0.3333, 0.0694], ["N", 0.3333, 0.6667, 0.0694], ["N", 0.3333, 0.1667, 0.0694], ["N", 0.5, 0.5, 0.0694], ["N", 0.6667, 0.8333, 0.0694], ["N", 0.5, 0.0, 0.0694], ["N", 0.6667, 0.3333, 0.0694], ["N", 0.8333, 0.6667, 0.0694], ["N", 0.8333, 0.1667, 0.0694], ["Ga", 0.0, 0.5, 0.1113], ["Ga", 0.1667, 0.8333, 0.1113], ["Ga", 0.0, 0.0, 0.1113], ["Ga", 0.1667, 0.3333, 0.1113], ["Ga", 0.3333, 0.6667, 0.1113], ["Ga", 0.3333, 0.1667, 0.1113], ["Ga", 0.5, 0.5, 0.1113], ["Ga", 0.6667, 0.8333, 0.1113], ["Ga", 0.5, 0.0, 0.1113], ["Ga", 0.6667, 0.3333, 0.1113], ["Ga", 0.8333, 0.6667, 0.1113], ["Ga", 0.8333, 0.1667, 0.1113], ["N", 0.1667, 0.6667, 0.125], ["N", 0.3333, 1.0, 0.125], ["N", 0.1667, 0.1667, 0.125], ["N", 0.3333, 0.5, 0.125], ["N", 0.5, 0.8333, 0.125], ["N", 0.5, 0.3333, 0.125], ["N", 0.6667, 0.6667, 0.125], ["N", 0.8333, 1.0, 0.125], ["N", 0.6667, 0.1667, 0.125], ["N", 0.8333, 0.5, 0.125], ["N", 0.0, 0.8333, 0.125], ["N", 1.0, 0.3333, 0.125], ["Ga", 0.1667, 0.6667, 0.1669], ["Ga", 0.3333, 1.0, 0.1669], ["Ga", 0.1667, 0.1667, 0.1669], ["Ga", 0.3333, 0.5, 0.1669], ["Ga", 0.5, 0.8333, 0.1669], ["Ga", 0.5, 0.3333, 0.1669], ["Ga", 0.6667, 0.6667, 0.1669], ["Ga", 0.8333, 1.0, 0.1669], ["Ga", 0.6667, 0.1667, 0.1669], ["Ga", 0.8333, 0.5, 0.1669], ["Ga", 0.0, 0.8333, 0.1669], ["Ga", 1.0, 0.3333, 0.1669], ["N", 0.0, 0.5, 0.1806], ["N", 0.1667, 0.8333, 0.1806], ["N", 0.0, 0.0, 0.1806], ["N", 0.1667, 0.3333, 0.1806], ["N", 0.3333, 0.6667, 0.1806], ["N", 0.3333, 0.1667, 0.1806], ["N", 0.5, 0.5, 0.1806], ["N", 0.6667, 0.8333, 0.1806], ["N", 0.5, 0.0, 0.1806], ["N", 0.6667, 0.3333, 0.1806], ["N", 0.8333, 0.6667, 0.1806], ["N", 0.8333, 0.1667, 0.1806], ["Ga", 0.0, 0.5, 0.2226], ["Ga", 0.1667, 0.8333, 0.2226], ["Ga", 0.0, 0.0, 0.2226], ["Ga", 0.1667, 0.3333, 0.2226], ["Ga", 0.3333, 0.6667, 0.2226], ["Ga", 0.3333, 0.1667, 0.2226], ["Ga", 0.5, 0.5, 0.2226], ["Ga", 0.6667, 0.8333, 0.2226], ["Ga", 0.5, 0.0, 0.2226], ["Ga", 0.6667, 0.3333, 0.2226], ["Ga", 0.8333, 0.6667, 0.2226], ["Ga", 0.8333, 0.1667, 0.2226], ["N", 0.1667, 0.6667, 0.2363], ["N", 0.3333, 1.0, 0.2363], ["N", 0.1667, 0.1667, 0.2363], ["N", 0.3333, 0.5, 0.2363], ["N", 0.5, 0.8333, 0.2363], ["N", 0.5, 0.3333, 0.2363], ["N", 0.6667, 0.6667, 0.2363], ["N", 0.8333, 1.0, 0.2363], ["N", 0.6667, 0.1667, 0.2363], ["N", 0.8333, 0.5, 0.2363], ["N", 0.0, 0.8333, 0.2363], ["N", 1.0, 0.3333, 0.2363], ["H", 0.3333, 1.0, 0.2581], ["H", 0.1667, 0.1667, 0.2581], ["H", 0.3333, 0.5, 0.2581], ["H", 0.5, 0.8333, 0.2581], ["H", 0.6667, 0.6667, 0.2581], ["H", 0.6667, 0.1667, 0.2581], ["H", 0.8333, 0.5, 0.2581], ["H", 0.0, 0.8333, 0.2581], ["H", 1.0, 0.3333, 0.2581], ["O", 0.4617, 0.5273, 0.7937], ["B", 0.8341, 0.7937, 0.7957], ["O", 0.7054, 0.1811, 0.8527], ["O", 0.5224, 0.7173, 0.679], ["O", 0.5336, 0.9553, 0.7142], ["O", 0.6655, 0.2988, 0.8136], ["B", 0.4888, 0.8473, 0.7331], ["B", 0.4751, 0.3041, 0.7082], ["O", 0.469, 0.5349, 0.7127], ["B", 0.7763, 0.3623, 0.7948], ["O", 0.6014, 0.3158, 0.8612], ["O", 0.3285, 0.0321, 0.8694], ["O", 0.2187, 0.3625, 0.7998], ["O", 0.083, 0.6223, 0.7307], ["O", 0.8793, 0.9189, 0.7832], ["O", 0.4854, 0.8093, 0.9173], ["O", 0.21, 0.8651, 0.6376], ["O", 0.7605, 0.3359, 0.7661], ["O", 0.6852, 0.3202, 0.9632], ["O", 0.688, 0.6916, 0.9018], ["O", 0.0741, 0.4911, 0.7706], ["O", 0.6649, 0.0394, 0.8112], ["O", 0.4414, 0.9538, 0.9603], ["B", 0.5534, 0.6908, 0.6517], ["O", 0.9514, 0.9091, 0.6389], ["O", 0.8738, 0.8724, 0.8566], ["B", 0.7111, 0.0748, 0.8387], ["O", 0.9023, 0.4556, 0.8058], ["B", 0.3741, 0.9637, 0.8855], ["B", 0.8859, 0.9309, 0.6609], ["O", 0.1291, 0.8557, 0.7679], ["Ti", 0.679, 0.5519, 0.8814], ["O", 0.9823, 0.4789, 0.6375], ["O", 0.4148, 0.2713, 0.9089], ["O", 0.149, 0.043, 0.7415], ["O", 0.6694, 0.4718, 0.9179], ["O", 0.7156, 0.662, 0.7164], ["B", 0.7927, 0.7121, 0.6916], ["O", 0.1583, 0.3605, 0.9622], ["O", 0.3383, 0.172, 0.9612], ["B", 0.5793, 0.6407, 0.804], ["B", 0.8787, 0.7639, 0.8442], ["O", 0.4589, 0.9489, 0.6396], ["B", 0.7183, 0.2224, 0.9469], ["O", 0.4207, 0.5749, 0.9295], ["O", 0.1798, 0.1456, 0.9231], ["O", 0.2731, 0.2789, 0.7573], ["B", 0.1941, 0.2811, 0.6623], ["O", 0.7195, 0.5078, 0.631], ["B", 0.4046, 0.241, 0.6573], ["O", 0.1675, 0.3003, 0.6907], ["O", 0.0327, 0.4896, 0.962], ["B", 0.6566, 0.2232, 0.752], ["O", 0.9553, 0.0676, 0.8242], ["B", 0.4702, 0.6548, 0.7042], ["O", 0.2716, 0.3712, 0.9023], ["B", 0.8638, 0.981, 0.8448], ["O", 0.4959, 0.3071, 0.6794], ["B", 0.8824, 0.2477, 0.9087], ["O", 0.5081, 0.8661, 0.7619], ["B", 0.1362, 0.9147, 0.7416], ["O", 0.4205, 0.7118, 0.7238], ["Ti", 0.6558, 0.6291, 0.9395], ["O", 0.8049, 0.6908, 0.9611], ["B", 0.166, 0.4178, 0.6992], ["O", 0.4525, 0.2071, 0.6337], ["O", 0.6883, 0.2008, 0.7249], ["O", 0.2694, 0.2147, 0.6569], ["O", 0.7034, 0.6838, 0.7904], ["O", 0.1933, 0.8016, 0.9633], ["B", 0.4622, 0.0241, 0.934], ["O", 0.8185, 0.2967, 0.9244], ["B", 0.9641, 0.0493, 0.7956], ["B", 0.1178, 0.4489, 0.9498], ["O", 0.1903, 0.9968, 0.8282], ["O", 0.365, 0.2283, 0.8429], ["O", 0.3504, 0.7099, 0.9604], ["B", 0.8713, 0.3702, 0.6493], ["Ti", 0.1669, 0.8465, 0.8047], ["O", 0.2966, 0.7055, 0.6442], ["B", 0.2599, 0.1747, 0.7394], ["O", 0.3604, 0.196, 0.7199], ["O", 0.4535, 0.6911, 0.8721], ["B", 0.2894, 0.4826, 0.9179], ["O", 0.8434, 0.8489, 0.6852], ["B", 0.769, 0.507, 0.6582], ["O", 0.3562, 0.9633, 0.9151], ["B", 0.1808, 0.2663, 0.7784], ["B", 0.2941, 0.0835, 0.846], ["B", 0.4644, 0.7137, 0.9399], ["O", 0.5338, 0.1319, 0.7651], ["O", 0.1792, 0.5037, 0.9234], ["O", 0.835, 0.6422, 0.8586], ["B", 0.1353, 0.7277, 0.7113], ["O", 0.3545, 0.915, 0.8064], ["Ti", 0.5156, 0.9907, 0.7878], ["B", 0.46, 0.7962, 0.8884], ["O", 0.1396, 0.3183, 0.6407], ["B", 0.2291, 0.6443, 0.6703], ["O", 0.5746, 0.1516, 0.9301], ["O", 0.716, 0.1017, 0.6839], ["O", 0.8806, 0.0545, 0.6602], ["B", 0.3234, 0.8528, 0.6421], ["O", 0.5813, 0.4111, 0.7239], ["O", 0.1939, 0.7259, 0.6858], ["O", 0.7579, 0.0003, 0.8536], ["B", 0.6435, 0.0844, 0.7084], ["O", 0.132, 0.8477, 0.7168], ["O", 0.5114, 0.463, 0.861], ["B", 0.0945, 0.5142, 0.7419], ["O", 0.591, 0.7502, 0.9582], ["O", 0.6553, 0.8078, 0.6388], ["O", 0.7449, 0.1309, 0.9628], ["B", 0.8084, 0.1204, 0.6639], ["B", 0.286, 0.262, 0.9106], ["O", 0.5751, 0.7071, 0.8288], ["O", 0.2183, 0.5245, 0.6794], ["O", 0.5314, 0.4577, 0.9624], ["B", 0.3167, 0.816, 0.959], ["B", 0.4853, 0.3316, 0.8548], ["O", 0.1205, 0.4247, 0.7261], ["O", 0.4335, 0.8916, 0.8744], ["B", 0.0317, 0.5385, 0.7937], ["O", 0.8394, 0.2287, 0.643], ["O", 0.8135, 0.62, 0.6753], ["O", 0.0482, 0.1549, 0.7782], ["B", 0.3368, 0.4776, 0.8082], ["O", 0.0905, 0.009, 0.9648], ["O", 0.1137, 0.6617, 0.8074], ["O", 0.7805, 0.3903, 0.6656], ["B", 0.6616, 0.2666, 0.8419], ["Ti", 0.5352, 0.3191, 0.9388], ["O", 0.9444, 0.2028, 0.8946], ["O", 0.3314, 0.5454, 0.8326], ["B", 0.4517, 0.6487, 0.8446], ["B", 0.1988, 0.1048, 0.9494], ["O", 0.9205, 0.7738, 0.8152], ["B", 0.5918, 0.5369, 0.7182], ["O", 0.4835, 0.5603, 0.6399]]}, "structure_after_r2scan": {"lattice_angstrom": [[9.567, 5.524, 0.0], [-9.567, 5.524, 0.0], [0.0, 0.0, 46.674]], "sites_fractional": [["Ga", 0.0026, 0.5002, 0.5981], ["Ga", 0.1662, 0.8367, 0.6], ["Ga", 0.996, 0.991, 0.6026], ["Ga", 0.1649, 0.3281, 0.6022], ["Ga", 0.3304, 0.6668, 0.6012], ["Ga", 0.3432, 0.1702, 0.6013], ["Ga", 0.4999, 0.5111, 0.6022], ["Ga", 0.6669, 0.8327, 0.6006], ["Ga", 0.4977, 0.0023, 0.6021], ["Ga", 0.6607, 0.3474, 0.6019], ["Ga", 0.8257, 0.6549, 0.5996], ["Ga", 0.8354, 0.1745, 0.6011], ["N", 0.1678, 0.6687, 0.5868], ["N", 0.3351, 0.0033, 0.5861], ["N", 0.1671, 0.1602, 0.5894], ["N", 0.3274, 0.4995, 0.5881], ["N", 0.499, 0.8332, 0.5877], ["N", 0.4988, 0.3462, 0.5865], ["N", 0.6682, 0.6683, 0.5862], ["N", 0.8335, 0.0051, 0.5889], ["N", 0.6654, 0.174, 0.5902], ["N", 0.8357, 0.4964, 0.5849], ["N", 0.9951, 0.8253, 0.5871], ["N", 0.0023, 0.3314, 0.5867], ["Ga", 0.1673, 0.6673, 0.5452], ["Ga", 0.3339, 0.0008, 0.5452], ["Ga", 0.167, 0.1655, 0.5466], ["Ga", 0.3326, 0.5, 0.546], ["Ga", 0.4995, 0.8331, 0.5459], ["Ga", 0.5, 0.3356, 0.5454], ["Ga", 0.6665, 0.6663, 0.5451], ["Ga", 0.8335, 0.0007, 0.5462], ["Ga", 0.666, 0.1679, 0.5466], ["Ga", 0.8334, 0.4996, 0.5444], ["Ga", 0.9993, 0.8319, 0.5455], ["Ga", 0.0007, 0.3328, 0.5452], ["N", 0.0, 0.5, 0.5318], ["N", 0.1667, 0.8333, 0.5318], ["N", 0.0, 0.0, 0.5318], ["N", 0.1667, 0.3333, 0.5318], ["N", 0.3333, 0.6667, 0.5318], ["N", 0.3333, 0.1667, 0.5318], ["N", 0.5, 0.5, 0.5318], ["N", 0.6667, 0.8333, 0.5318], ["N", 0.5, 0.0, 0.5318], ["N", 0.6667, 0.3333, 0.5318], ["N", 0.8333, 0.6667, 0.5318], ["N", 0.8333, 0.1667, 0.5318], ["Ga", 0.0, 0.5, 0.4898], ["Ga", 0.1667, 0.8333, 0.4898], ["Ga", 0.0, 0.0, 0.4898], ["Ga", 0.1667, 0.3333, 0.4898], ["Ga", 0.3333, 0.6667, 0.4898], ["Ga", 0.3333, 0.1667, 0.4898], ["Ga", 0.5, 0.5, 0.4898], ["Ga", 0.6667, 0.8333, 0.4898], ["Ga", 0.5, 0.0, 0.4898], ["Ga", 0.6667, 0.3333, 0.4898], ["Ga", 0.8333, 0.6667, 0.4898], ["Ga", 0.8333, 0.1667, 0.4898], ["N", 0.1667, 0.6667, 0.4761], ["N", 0.3333, 1.0, 0.4761], ["N", 0.1667, 0.1667, 0.4761], ["N", 0.3333, 0.5, 0.4761], ["N", 0.5, 0.8333, 0.4761], ["N", 0.5, 0.3333, 0.4761], ["N", 0.6667, 0.6667, 0.4761], ["N", 0.8333, 1.0, 0.4761], ["N", 0.6667, 0.1667, 0.4761], ["N", 0.8333, 0.5, 0.4761], ["N", 0.0, 0.8333, 0.4761], ["N", 1.0, 0.3333, 0.4761], ["Ga", 0.1667, 0.6667, 0.4342], ["Ga", 0.3333, 1.0, 0.4342], ["Ga", 0.1667, 0.1667, 0.4342], ["Ga", 0.3333, 0.5, 0.4342], ["Ga", 0.5, 0.8333, 0.4342], ["Ga", 0.5, 0.3333, 0.4342], ["Ga", 0.6667, 0.6667, 0.4342], ["Ga", 0.8333, 1.0, 0.4342], ["Ga", 0.6667, 0.1667, 0.4342], ["Ga", 0.8333, 0.5, 0.4342], ["Ga", 0.0, 0.8333, 0.4342], ["Ga", 1.0, 0.3333, 0.4342], ["N", 0.0, 0.5, 0.4205], ["N", 0.1667, 0.8333, 0.4205], ["N", 0.0, 0.0, 0.4205], ["N", 0.1667, 0.3333, 0.4205], ["N", 0.3333, 0.6667, 0.4205], ["N", 0.3333, 0.1667, 0.4205], ["N", 0.5, 0.5, 0.4205], ["N", 0.6667, 0.8333, 0.4205], ["N", 0.5, 0.0, 0.4205], ["N", 0.6667, 0.3333, 0.4205], ["N", 0.8333, 0.6667, 0.4205], ["N", 0.8333, 0.1667, 0.4205], ["Ga", 0.0, 0.5, 0.3786], ["Ga", 0.1667, 0.8333, 0.3786], ["Ga", 0.0, 0.0, 0.3786], ["Ga", 0.1667, 0.3333, 0.3786], ["Ga", 0.3333, 0.6667, 0.3786], ["Ga", 0.3333, 0.1667, 0.3786], ["Ga", 0.5, 0.5, 0.3786], ["Ga", 0.6667, 0.8333, 0.3786], ["Ga", 0.5, 0.0, 0.3786], ["Ga", 0.6667, 0.3333, 0.3786], ["Ga", 0.8333, 0.6667, 0.3786], ["Ga", 0.8333, 0.1667, 0.3786], ["N", 0.1667, 0.6667, 0.3648], ["N", 0.3333, 1.0, 0.3648], ["N", 0.1667, 0.1667, 0.3648], ["N", 0.3333, 0.5, 0.3648], ["N", 0.5, 0.8333, 0.3648], ["N", 0.5, 0.3333, 0.3648], ["N", 0.6667, 0.6667, 0.3648], ["N", 0.8333, 1.0, 0.3648], ["N", 0.6667, 0.1667, 0.3648], ["N", 0.8333, 0.5, 0.3648], ["N", 0.0, 0.8333, 0.3648], ["N", 1.0, 0.3333, 0.3648], ["H", 0.3333, 1.0, 0.343], ["H", 0.1667, 0.1667, 0.343], ["H", 0.3333, 0.5, 0.343], ["H", 0.5, 0.8333, 0.343], ["H", 0.6667, 0.6667, 0.343], ["H", 0.6667, 0.1667, 0.343], ["H", 0.8333, 0.5, 0.343], ["H", 0.0, 0.8333, 0.343], ["H", 1.0, 0.3333, 0.343], ["Ga", 0.0027, 0.4969, 0.9991], ["Ga", 0.1637, 0.8296, 0.0012], ["Ga", 0.0095, 0.0027, 0.9985], ["Ga", 0.1621, 0.3341, 0.0], ["Ga", 0.3336, 0.6656, 0.0018], ["Ga", 0.3316, 0.1662, 0.0013], ["Ga", 0.5009, 0.4939, 0.001], ["Ga", 0.6598, 0.8259, 0.9973], ["Ga", 0.5003, 0.0028, 0.0021], ["Ga", 0.6713, 0.3335, 0.0029], ["Ga", 0.8325, 0.6692, 0.9997], ["Ga", 0.8247, 0.1627, 0.998], ["N", 0.1672, 0.6631, 0.0149], ["N", 0.331, 0.9992, 0.0143], ["N", 0.1684, 0.1723, 0.0144], ["N", 0.3363, 0.5005, 0.0133], ["N", 0.5016, 0.8355, 0.0136], ["N", 0.5011, 0.3297, 0.0149], ["N", 0.6635, 0.665, 0.0139], ["N", 0.8327, 0.995, 0.0097], ["N", 0.6636, 0.1643, 0.0158], ["N", 0.8386, 0.5048, 0.013], ["N", 0.9998, 0.8327, 0.0136], ["N", 0.9916, 0.3255, 0.0139], ["Ga", 0.1663, 0.6657, 0.056], ["Ga", 0.3329, 0.0, 0.0559], ["Ga", 0.1666, 0.1677, 0.0557], ["Ga", 0.3337, 0.4998, 0.0555], ["Ga", 0.5011, 0.8338, 0.0557], ["Ga", 0.4999, 0.3327, 0.0562], ["Ga", 0.6664, 0.6669, 0.0554], ["Ga", 0.8333, 0.9994, 0.0538], ["Ga", 0.6667, 0.1662, 0.0566], ["Ga", 0.8353, 0.5018, 0.0553], ["Ga", 0.9999, 0.8334, 0.0554], ["Ga", 0.9983, 0.332, 0.0553], ["N", 0.0, 0.5, 0.0694], ["N", 0.1667, 0.8333, 0.0694], ["N", 0.0, 0.0, 0.0694], ["N", 0.1667, 0.3333, 0.0694], ["N", 0.3333, 0.6667, 0.0694], ["N", 0.3333, 0.1667, 0.0694], ["N", 0.5, 0.5, 0.0694], ["N", 0.6667, 0.8333, 0.0694], ["N", 0.5, 0.0, 0.0694], ["N", 0.6667, 0.3333, 0.0694], ["N", 0.8333, 0.6667, 0.0694], ["N", 0.8333, 0.1667, 0.0694], ["Ga", 0.0, 0.5, 0.1113], ["Ga", 0.1667, 0.8333, 0.1113], ["Ga", 0.0, 0.0, 0.1113], ["Ga", 0.1667, 0.3333, 0.1113], ["Ga", 0.3333, 0.6667, 0.1113], ["Ga", 0.3333, 0.1667, 0.1113], ["Ga", 0.5, 0.5, 0.1113], ["Ga", 0.6667, 0.8333, 0.1113], ["Ga", 0.5, 0.0, 0.1113], ["Ga", 0.6667, 0.3333, 0.1113], ["Ga", 0.8333, 0.6667, 0.1113], ["Ga", 0.8333, 0.1667, 0.1113], ["N", 0.1667, 0.6667, 0.125], ["N", 0.3333, 1.0, 0.125], ["N", 0.1667, 0.1667, 0.125], ["N", 0.3333, 0.5, 0.125], ["N", 0.5, 0.8333, 0.125], ["N", 0.5, 0.3333, 0.125], ["N", 0.6667, 0.6667, 0.125], ["N", 0.8333, 1.0, 0.125], ["N", 0.6667, 0.1667, 0.125], ["N", 0.8333, 0.5, 0.125], ["N", 0.0, 0.8333, 0.125], ["N", 1.0, 0.3333, 0.125], ["Ga", 0.1667, 0.6667, 0.1669], ["Ga", 0.3333, 1.0, 0.1669], ["Ga", 0.1667, 0.1667, 0.1669], ["Ga", 0.3333, 0.5, 0.1669], ["Ga", 0.5, 0.8333, 0.1669], ["Ga", 0.5, 0.3333, 0.1669], ["Ga", 0.6667, 0.6667, 0.1669], ["Ga", 0.8333, 1.0, 0.1669], ["Ga", 0.6667, 0.1667, 0.1669], ["Ga", 0.8333, 0.5, 0.1669], ["Ga", 0.0, 0.8333, 0.1669], ["Ga", 1.0, 0.3333, 0.1669], ["N", 0.0, 0.5, 0.1806], ["N", 0.1667, 0.8333, 0.1806], ["N", 0.0, 0.0, 0.1806], ["N", 0.1667, 0.3333, 0.1806], ["N", 0.3333, 0.6667, 0.1806], ["N", 0.3333, 0.1667, 0.1806], ["N", 0.5, 0.5, 0.1806], ["N", 0.6667, 0.8333, 0.1806], ["N", 0.5, 0.0, 0.1806], ["N", 0.6667, 0.3333, 0.1806], ["N", 0.8333, 0.6667, 0.1806], ["N", 0.8333, 0.1667, 0.1806], ["Ga", 0.0, 0.5, 0.2226], ["Ga", 0.1667, 0.8333, 0.2226], ["Ga", 0.0, 0.0, 0.2226], ["Ga", 0.1667, 0.3333, 0.2226], ["Ga", 0.3333, 0.6667, 0.2226], ["Ga", 0.3333, 0.1667, 0.2226], ["Ga", 0.5, 0.5, 0.2226], ["Ga", 0.6667, 0.8333, 0.2226], ["Ga", 0.5, 0.0, 0.2226], ["Ga", 0.6667, 0.3333, 0.2226], ["Ga", 0.8333, 0.6667, 0.2226], ["Ga", 0.8333, 0.1667, 0.2226], ["N", 0.1667, 0.6667, 0.2363], ["N", 0.3333, 1.0, 0.2363], ["N", 0.1667, 0.1667, 0.2363], ["N", 0.3333, 0.5, 0.2363], ["N", 0.5, 0.8333, 0.2363], ["N", 0.5, 0.3333, 0.2363], ["N", 0.6667, 0.6667, 0.2363], ["N", 0.8333, 1.0, 0.2363], ["N", 0.6667, 0.1667, 0.2363], ["N", 0.8333, 0.5, 0.2363], ["N", 0.0, 0.8333, 0.2363], ["N", 1.0, 0.3333, 0.2363], ["H", 0.3333, 1.0, 0.2581], ["H", 0.1667, 0.1667, 0.2581], ["H", 0.3333, 0.5, 0.2581], ["H", 0.5, 0.8333, 0.2581], ["H", 0.6667, 0.6667, 0.2581], ["H", 0.6667, 0.1667, 0.2581], ["H", 0.8333, 0.5, 0.2581], ["H", 0.0, 0.8333, 0.2581], ["H", 1.0, 0.3333, 0.2581], ["O", 0.482, 0.5401, 0.7955], ["B", 0.8514, 0.8019, 0.7993], ["O", 0.7581, 0.198, 0.8586], ["O", 0.5176, 0.7133, 0.6786], ["O", 0.6467, 0.0061, 0.7146], ["O", 0.722, 0.325, 0.8207], ["B", 0.5966, 0.8988, 0.7339], ["B", 0.4929, 0.3157, 0.7085], ["O", 0.4934, 0.5581, 0.7161], ["B", 0.8266, 0.3949, 0.8013], ["O", 0.6249, 0.3078, 0.8658], ["O", 0.3258, 0.0434, 0.8711], ["O", 0.2399, 0.3763, 0.8018], ["O", 0.1215, 0.6403, 0.7293], ["O", 0.9084, 0.931, 0.7875], ["O", 0.4913, 0.8249, 0.9181], ["O", 0.2089, 0.8575, 0.638], ["O", 0.7992, 0.3801, 0.7725], ["O", 0.6817, 0.323, 0.9637], ["O", 0.6978, 0.7002, 0.9023], ["O", 0.1043, 0.511, 0.7706], ["O", 0.7755, 0.095, 0.8148], ["O", 0.4395, 0.959, 0.9611], ["B", 0.5519, 0.6847, 0.6516], ["O", 0.9588, 0.9104, 0.6383], ["O", 0.9326, 0.888, 0.8626], ["B", 0.7957, 0.1138, 0.844], ["O", 0.958, 0.4833, 0.8106], ["B", 0.3707, 0.9732, 0.8872], ["B", 0.893, 0.935, 0.6597], ["O", 0.2842, 0.8915, 0.764], ["Ti", 0.7032, 0.5632, 0.8836], ["O", 0.9866, 0.4858, 0.6372], ["O", 0.4231, 0.2815, 0.9083], ["O", 0.2088, 0.0485, 0.7515], ["O", 0.6782, 0.4799, 0.9196], ["O", 0.7386, 0.6763, 0.7171], ["B", 0.8087, 0.7253, 0.6917], ["O", 0.1699, 0.3699, 0.962], ["O", 0.34, 0.1803, 0.961], ["B", 0.6006, 0.6543, 0.8052], ["B", 0.9106, 0.77, 0.8487], ["O", 0.4605, 0.9514, 0.64], ["B", 0.715, 0.2268, 0.9469], ["O", 0.4306, 0.5897, 0.9285], ["O", 0.1877, 0.1578, 0.9222], ["O", 0.3027, 0.292, 0.7601], ["B", 0.2032, 0.286, 0.662], ["O", 0.7231, 0.5102, 0.6311], ["B", 0.4149, 0.2472, 0.6572], ["O", 0.1838, 0.3076, 0.6907], ["O", 0.0354, 0.4898, 0.9614], ["B", 0.7191, 0.2569, 0.7585], ["O", 0.0272, 0.0733, 0.8281], ["B", 0.5038, 0.681, 0.7065], ["O", 0.2846, 0.3853, 0.9013], ["B", 0.9357, 0.0014, 0.8499], ["O", 0.5042, 0.3157, 0.6795], ["B", 0.894, 0.2617, 0.9134], ["O", 0.648, 0.9186, 0.7612], ["B", 0.2259, 0.9387, 0.7441], ["O", 0.4944, 0.7668, 0.7265], ["Ti", 0.6609, 0.6383, 0.94], ["O", 0.8098, 0.6977, 0.9614], ["B", 0.181, 0.4239, 0.6995], ["O", 0.4611, 0.2092, 0.6338], ["O", 0.762, 0.247, 0.7317], ["O", 0.2799, 0.2222, 0.6554], ["O", 0.721, 0.7008, 0.7905], ["O", 0.1926, 0.8029, 0.9635], ["B", 0.4577, 0.0297, 0.9352], ["O", 0.8116, 0.3031, 0.924], ["B", 0.0067, 0.0572, 0.7991], ["B", 0.126, 0.4552, 0.9495], ["O", 0.2755, 0.0045, 0.8215], ["O", 0.4104, 0.2364, 0.8401], ["O", 0.3547, 0.7164, 0.9606], ["B", 0.8775, 0.3796, 0.6498], ["Ti", 0.2924, 0.8701, 0.8019], ["O", 0.3038, 0.7043, 0.6428], ["B", 0.298, 0.185, 0.7446], ["O", 0.3851, 0.2067, 0.722], ["O", 0.4759, 0.7191, 0.8722], ["B", 0.2996, 0.4945, 0.9174], ["O", 0.8565, 0.8623, 0.6851], ["B", 0.7754, 0.5159, 0.6582], ["O", 0.35, 0.9691, 0.9165], ["B", 0.2089, 0.2785, 0.7809], ["B", 0.3376, 0.0934, 0.8438], ["B", 0.4715, 0.726, 0.9401], ["O", 0.6101, 0.1449, 0.7719], ["O", 0.1889, 0.5136, 0.9235], ["O", 0.8665, 0.6488, 0.8639], ["B", 0.1884, 0.7532, 0.712], ["O", 0.466, 0.9031, 0.8093], ["Ti", 0.6279, 0.012, 0.7906], ["B", 0.4685, 0.8146, 0.8891], ["O", 0.1387, 0.3144, 0.6409], ["B", 0.2555, 0.654, 0.6705], ["O", 0.5712, 0.1552, 0.9305], ["O", 0.8427, 0.1896, 0.692], ["O", 0.8763, 0.0516, 0.6559], ["B", 0.3263, 0.8525, 0.6426], ["O", 0.6012, 0.425, 0.7231], ["O", 0.2567, 0.7564, 0.6872], ["O", 0.8428, 0.0401, 0.8588], ["B", 0.7467, 0.144, 0.7136], ["O", 0.1866, 0.8735, 0.7183], ["O", 0.5499, 0.4693, 0.8591], ["B", 0.1268, 0.531, 0.742], ["O", 0.5967, 0.7608, 0.9584], ["O", 0.6571, 0.7996, 0.6388], ["O", 0.7466, 0.1379, 0.9625], ["B", 0.8512, 0.1504, 0.6652], ["B", 0.295, 0.2738, 0.9099], ["O", 0.5986, 0.7231, 0.83], ["O", 0.2159, 0.5246, 0.6789], ["O", 0.5309, 0.4666, 0.9622], ["B", 0.3169, 0.8195, 0.9593], ["B", 0.5229, 0.3363, 0.8549], ["O", 0.1488, 0.4361, 0.7272], ["O", 0.433, 0.9048, 0.8756], ["B", 0.0785, 0.5616, 0.7953], ["O", 0.8427, 0.2361, 0.6432], ["O", 0.8207, 0.6337, 0.6738], ["O", 0.0787, 0.1628, 0.7805], ["B", 0.3591, 0.4917, 0.8103], ["O", 0.0908, 0.0192, 0.9636], ["O", 0.1717, 0.6869, 0.8071], ["O", 0.7895, 0.4019, 0.6665], ["B", 0.7064, 0.2781, 0.8482], ["Ti", 0.5365, 0.3272, 0.9393], ["O", 0.9755, 0.2273, 0.9041], ["O", 0.3544, 0.5616, 0.8344], ["B", 0.4749, 0.6693, 0.8456], ["B", 0.2013, 0.1152, 0.9487], ["O", 0.92, 0.7671, 0.8193], ["B", 0.6133, 0.5527, 0.7197], ["O", 0.4808, 0.5545, 0.6399]]}, "definitions": "The barrier for holes is the channel's valence edge less the insulator's, and that for electrons is the insulator's conduction edge less the channel's. By our own rule, the glass's valence edge passes over one filled level for every 20 anions, which in oxides usually puts it 0.2 to 0.7 eV under the highest, and with nitrogen can put it further. Its conduction edge passes over up to as many empty levels that are spread over fewer than ten atoms.", "notes_on_the_results": {"known_limit": "Against 12 measured cases on GaN and SiC, ten of this method's conduction edges were within about 0.8 eV, as often high as low. MgO's was about 3 eV too low, and that of an oxide of Al and Ti 1.5 eV too high. So a change in the barrier for electrons between insulators was no better than predicting none. "}, "run_times": ["r²SCAN and HSE06 on the channel's crystal (4 atoms): 11 s on 16 vCPUs (Intel Xeon).", "melt, quench and vibrations of the glass with PET-MAD, 6 runs (130 atoms): 2,050 to 2,421 s each on 4 vCPUs (Intel Xeon).", "r²SCAN relaxation of the glass in the DFT code, 6 runs (130 atoms): 234 to 874 s each on 16 vCPUs (AMD EPYC).", "levels of the glass in the DFT code, once with HSE06 and twice with dielectric-dependent PBE0, 6 runs (130 atoms): 256 to 439 s each on 16 vCPUs (AMD EPYC).", "melt and quench of the insulator on the channel with PET-MAD, 10 runs (307 atoms): 1,335 to 2,073 s each on 16 vCPUs (AMD EPYC, Intel Xeon).", "r²SCAN relaxation of the stack in the DFT code, 10 runs (397 atoms): 421 to 1,012 s each on 16 vCPUs (AMD EPYC, Intel Xeon)."]}